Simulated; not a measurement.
{"formula": "FrIBr6", "space_group": "C2/m", "property": "spin–orbit splittings at the band edges", "method": {"name": "r²SCAN with spin–orbit coupling", "program": "dft", "known_error": "In our tests on 11 semiconductors with no atom heavier than tellurium, r²SCAN's split-off energies were typically 5% under the measured ones (in Carrier and Wei, arXiv:cond-mat/0403409), while its gaps are usually too narrow, and its spin splittings have had only one test against measurement (Sakano et al., arXiv:1205.3005)."}, "notes": ["The bands, and so the gap, were made self-consistent with spin–orbit coupling, with no atom moved.", "The crystal has an inversion, which with time reversal keeps every level twofold, so no band's spins are split.", "Coordinates of k are in the reciprocal axes of the conventional cell.", "The remaining notes are on the crystal's structure and ground state.", "Nearly all the compounds of Fr from which the hull is built are copies of like elements' compounds, so a missing competing phase is likelier than usual.", "The gap of a halide in r²SCAN+rVV10 is typically 25 to 35% too narrow, by our tests.", "With spin–orbit coupling a gap in r²SCAN+rVV10 is usually too narrow, so it needn't be nearer the real one than the gap without."], "values": {"r²SCAN_gap_without_the_coupling_eV": 1.16, "r²SCAN_gap_with_the_coupling_eV": 1.06, "valence_top_at": "zone-boundary point k = (0, 1, 0)", "conduction_bottom_at": "zone-boundary point k = (0, 1, 0)", "valence_spin_splitting_meV": 0, "valence_spin_splitting_coefficient_α_eV_Å": 0, "conduction_spin_splitting_meV": 0, "conduction_spin_splitting_coefficient_α_eV_Å": 0}, "structure": {"cell": {"a": 9.073, "b": 11.287, "c": 6.41, "beta": 106.22}, "sites": [["Fr", "2a", 0, 0, 0], ["I", "2d", 0, 0.5, 0.5], ["Br", "4i", 0.2249, 0, 0.5818], ["Br", "8j", 0.1653, 0.3072, 0.86]], "relaxed_in": "r²SCAN+rVV10", "starting_structure": "a guess, made by putting other elements into another crystal's structure, with its cell estimated from like compounds, by learned potentials and a fit to DFT's volumes"}, "ground_state": {"method": "r²SCAN+rVV10", "program": "dft", "energy_above_hull_meV_per_atom": 57, "magnetic_order": "none"}, "notes_on_the_results": {"notes": ["Without the coupling, neither edge is a threefold level that lies clear of the other bands, so no split-off energy is given."]}, "run_times": {"this_property": ["r²SCAN single point, 2 runs (8 atoms): 13 s (36 k-points) and 26 s (147 k-points) on 4 vCPUs (Intel Xeon).", "r²SCAN single point with band energies (8 atoms, 36 k-points, bands at 93 k-points): 17 s on 16 vCPUs (Intel Xeon).", "r²SCAN single point with band energies, 5 runs (8 atoms, 36 k-points): from 14 s (bands at 22 k-points) to 19 s (bands at 45 k-points) on 4 vCPUs (Intel Xeon), summing to 83 s.", "r²SCAN+SOC single point with band energies (8 atoms, 36 k-points, with a search for the band edges over many further k-points): 4.0 min on 16 vCPUs (AMD EPYC).", "Together these used 76 vCPU-minutes."]}}